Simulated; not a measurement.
{"title": "HF breaking the Si–Si back bond of (*O)(*Si)(*SiH)SiF, with H₂O as the proton's relay, on Si(100)-(2×1), with one H on each dimer atom", "sort": "cleavage of a back bond", "process": "chemical etching, by neutral molecules or atoms in a vacuum, with no ions, light or solvent", "equation": "(*O)(*Si)(*SiH)SiF + HF(g) + H₂O(g) → (*O)(*SiH)SiF₂ + *SiH + H₂O(g)", "notation": "A star marks an atom that is bound to the rest of the solid, a dot a dangling bond, and (g) one molecule or atom in the gas.", "surface": "Si(100)-(2×1), with one H on each dimer atom. An O atom was put into one of the reacting atom's bonds to the solid. On the reacting Si atom, F took the place of H.", "molecules": ["HF, hydrogen fluoride", "H₂O, water"], "series": [{"series": "A molecule breaks one of a surface atom's bonds (the etchant: HF; the surface: Si(100)-(2×1), with one H on each dimer atom; the site: 1; the bond: to *Si (a back bond); the atom's end groups: F; the atom's bonds to the solid: 3; the O atoms in its back bonds: 1)", "what_changes": "the proton's relay", "here": "H₂O"}, {"series": "A molecule breaks one of a surface atom's bonds (the etchant: HF; the proton's relay: H₂O; the surface: Si(100)-(2×1), with one H on each dimer atom; the site: 1; the atom's end groups: F; the atom's bonds to the solid: 3; the O atoms in its back bonds: 1; the kind of bond: one to the solid)", "what_changes": "the bond", "here": "to *Si (a back bond)"}, {"series": "A molecule breaks one of a surface atom's bonds (the etchant: HF; the proton's relay: H₂O; the surface: Si(100)-(2×1), with one H on each dimer atom; the site: 1; the bond: to *Si (a back bond); the atom's end groups: F; the atom's bonds to the solid: 3)", "what_changes": "the O atoms in its back bonds", "here": "1"}], "method": {"slab": "The slab was cut from the bulk crystal, with 7 atomic layers and an H-capped back. The lowest 2 layers and their H are held. For this record DFT relaxed all but the 32 held atoms of the slab's 81 (Si₅₆H₂₃OF), in a periodic cell of 10.87 by 10.87 Å at 90° (1.18 nm²) that is 25 Å high. The cell's sides and the held atoms' places were set beforehand, with our DFT code, another plane-wave PAW code.", "dft": "Plane-wave PAW DFT in VASP 6.6.1, with a cutoff of 500 eV, a 2×2 mesh of k-points shifted from Γ by 0.5 and 0.5 of a step, Gaussian smearing of 0.01 eV and a dipole correction. Each gas is one molecule in a box, at the same cutoff. The PAW datasets are VASP's F_GW_new, H_GW, O_GW_new and Si, whose projectors are applied in real space on slabs. Structures were converged on r²SCAN+rVV10's own forces, to 0.03 eV/Å unless a doubt says otherwise, by our optimiser, in which a learned potential only chooses the next point. Each energy is then a single point from a fresh start, with its total moment held at a whole number. Where a closed shell on a slab had orbitals that polarise easily, or a narrow gap, a start with opposed moments was tried too, and a triplet if that won, if the gap was narrow or, in r²SCAN+rVV10, if one atom had filled and empty levels close together. A molecule with a small gap was tried at other total moments. Other methods began from r²SCAN+rVV10's moments, and on a slab kept an open shell's total. The lowest state is given, and that search can miss a lower one. The values in HSE06-D3(BJ), rev-vdW-DF2 and RPBE are such single points on r²SCAN+rVV10's structures, and not those methods' own minima or saddles. RPBE has no dispersion term, so can put a state that dispersion binds, as it does a large adsorbed molecule, far too high. Short launches in RPBE start each run, seed its spins, and print the charges of r²SCAN+rVV10's orbitals, which they then hold still. Their energies and forces, of which VASP can warn, aren't used. HSE06's exact exchange is on VASP's coarser grid (PRECFOCK = Fast), which by an estimate puts about 1% of such cases off by 0.02 to 0.05 eV, or over 10% of a small value.", "search": "Paths were searched with the potential PET-MAD (PET-MAD-S 1.6, learned from r²SCAN without spin), with D3(BJ) added. From 1 choice of reacting atoms it relaxed 179 poses with the bonds half made, tried to climb from 26 of them to saddles, and drove the bonds from 16 other starts, and found 30 paths, repeats included. 4 of the lowest paths were then tried in DFT. The record gives one that runs downhill from the gas if there is one, and otherwise the lowest, preferring those without side reactions. Each saddle has a negative curvature in DFT, and was followed down on both sides. A lower path, or another reaction altogether, may exist. Any barrier between the gas and the path's start wasn't searched for in DFT. Beside those counts, a second search from 40 new starts, with another learned potential, offered DFT one further path. The lowest product was also sought by a second search, from new starts. Adsorbed forms were then sought again, by 234 relaxations on PET-MAD, this time also keeping those in which a proton passes to a base. DFT relaxed none of the new forms.", "clusters": "A value “on a cluster” is the slab's in HSE06-D3(BJ), plus the named method's less HSE06-D3(BJ)'s on H16F2O2Si8, which is cut from each structure around the reacting atoms, with H on its 10 cut bonds. A gas is its own cluster. Those runs are PySCF's, all-electron and scalar-relativistic (X2C), with density fitting and no counterpoise correction. The functionals are in x2c-TZVPPall with added diffuse functions, and the VV10 and rVV10 terms are evaluated on densities that were converged without them. Whatever the cluster leaves out, such as most of a molecule's binding by dispersion, stays the hybrid's. As a test of the cut, the change from r²SCAN+rVV10 to HSE06-D3(BJ) in the reaction energy differs by 0.03 eV between cluster and slab, or 2% of that value. In six steps of deposition, ωB97M-V's values on a cluster lay a mean 0.07 eV (6%) from its values on the whole slab in our DFT code, mostly binding more, and 0.19 eV (25%) for one adsorption.", "zero_point_terms": "They are harmonic, from the vibrations of 15 atoms at and around the reacting bonds, with all the others held. DFT's are from central differences of 0.03 Å, which soften the turning of an X–H, so that a free H₂'s or HF's reads up to about 200i cm⁻¹. "}, "known_errors": ["Where 17 saddles from the same search were set against experiments, mostly for small molecules on silicon and metals, r²SCAN+rVV10's energy from the gas was off by 0.38 eV on average (70% of their mean size), and too low in 16. Against seven measured activation energies of eliminations from silanes, halodisilanes and germanes in the gas, r²SCAN+rVV10 with zero-point terms was off by 0.18 eV on average (8%), and missed our mark on the changes between like reactions (0.28 eV off, or about 100% of their mean size). On those molecules ωB97M-V (7%) and CCSD(T) (5%) met our marks. The highest step of one atom's removal didn't predict the measured activation energies of eight whole etches of Si and SiO₂, and missed our mark. Three of those, all by halogens or their atoms, had a stage for which no path to a stable product was found, and the other five were off by 0.8 eV on average (about 80%). These checks, and any counts of repeated searches, are from calculations in our DFT code, another code. The quickest 26 of 28 steps that were searched afresh in both codes had the same sort of outcome, though in one a search found only a part of the path. Their r²SCAN+rVV10 barriers and other energies differed by a mean 0.018 eV (under 2%), and by at most 0.05 eV but for two reaction energies (0.13 and 0.28 eV), whose searches probably found different products. The other 2 weren't compared.", "In a random 44 steps with a whole barrier, a harder search from another seed moved that by a mean 0.04 eV (3%), and lowered no highest saddle by over 0.05 eV, but in two it found only a barrier 0.3 or 0.5 eV (5 or 48%) higher. Of eight with a partial or stray path, it lowered one by 1.05 eV (75% of those barriers' mean). Of 11 with no barrier, it gave a saddle in one. ", "Energies are electronic ones, extrapolated to no smearing, with no zero-point, thermal or entropy terms and no spin–orbit coupling. They hold for this slab and coverage, and the slab's size wasn't varied for this case.", "A lower adsorbed form may still lie nearby. "], "doubts": ["This is the flat monohydride, whereas a wafer that was last cleaned in HF is rougher and richer in H.", "Some of these results are doubtful; see the notes after them."], "reacting_bonds": {"mechanism_searched": "The reacting Si atom gains F, and the Si atom from which it parts gains H. The proton goes by way of H₂O, which takes it and gives up one of its own.", "site_and_mechanism": "by a relay", "bonds_to_form": ["Si49–F82", "O84–H83", "Si41–H85"], "bonds_to_break": ["F82–H83", "O84–H85", "Si49–Si41"]}, "outcome": "One saddle was found on the path.", "values": [{"quantity": "barrier, for a later part of the step", "definition": "The energy of the saddle less that of the adsorbed complex. The path itself starts 0.88 eV above the latter, and no barrier between those two was calculated.", "eV": {"r²SCAN+rVV10": 0.93, "HSE06-D3(BJ)": 1.05, "rev-vdW-DF2": 0.93, "RPBE": 1.13, "ωB97M-V on a cluster": 1.06}, "agreement": "The slab's 3 methods with dispersion span 0.12 eV, or 13% of r²SCAN+rVV10's value.", "zero_point_term_to_add_eV": {"r²SCAN+rVV10": -0.01}}, {"quantity": "saddle's energy from the gas, for a later part of the step", "definition": "The energy of the saddle less that of the reactants apart. It's negative where the saddle lies below the gas's level.", "eV": {"r²SCAN+rVV10": -0.01, "HSE06-D3(BJ)": 0.23, "rev-vdW-DF2": 0.09, "RPBE": 0.97, "ωB97M-V on a cluster": 0.25}, "agreement": "The slab's 3 methods with dispersion lie on both sides of zero, and span 0.24 eV.", "zero_point_term_to_add_eV": {"r²SCAN+rVV10": 0.15}}, {"quantity": "reverse barrier, for a part of the step", "definition": "The energy of the saddle less that of the path's end.", "eV": {"r²SCAN+rVV10": 1.87, "HSE06-D3(BJ)": 1.84, "rev-vdW-DF2": 1.75, "RPBE": 1.92, "ωB97M-V on a cluster": 2.1}, "agreement": "The slab's 3 methods with dispersion span 0.12 eV, or 6% of r²SCAN+rVV10's value.", "zero_point_term_to_add_eV": {"r²SCAN+rVV10": 0.05}}, {"quantity": "adsorption energy", "definition": "The energy of the adsorbed complex less that of the reactants apart. It's negative where the gas binds, before it reacts. Only places near the reacting sites were searched.", "eV": {"r²SCAN+rVV10": -0.94, "HSE06-D3(BJ)": -0.83, "rev-vdW-DF2": -0.84, "RPBE": -0.16, "ωB97M-V on a cluster": -0.82}, "agreement": "The slab's 3 methods with dispersion agree on the sign, and span 0.11 eV, or 12% of r²SCAN+rVV10's value. RPBE, without dispersion, has the same sign as r²SCAN+rVV10.", "zero_point_term_to_add_eV": {"r²SCAN+rVV10": 0.17}}, {"quantity": "reaction energy", "definition": "The energy of the products apart less that of the reactants apart. It's negative where the step releases energy. The surface after was relaxed from this path's end, and may not be in its lowest form.", "eV": {"r²SCAN+rVV10": -1.54, "HSE06-D3(BJ)": -1.31, "rev-vdW-DF2": -1.35, "RPBE": -1.02, "ωB97M-V on a cluster": -1.53}, "agreement": "The slab's 3 methods with dispersion agree on the sign, and span 0.23 eV, or 15% of r²SCAN+rVV10's value. RPBE, without dispersion, has the same sign as r²SCAN+rVV10.", "zero_point_term_to_add_eV": {"r²SCAN+rVV10": 0.04}}, {"quantity": "reaction energy before anything leaves", "definition": "The energy of the path's end less that of the reactants apart.", "eV": {"r²SCAN+rVV10": -1.88, "HSE06-D3(BJ)": -1.61, "rev-vdW-DF2": -1.66, "RPBE": -0.95, "ωB97M-V on a cluster": -1.86}, "agreement": "The slab's 3 methods with dispersion agree on the sign, and span 0.27 eV, or 14% of r²SCAN+rVV10's value. RPBE, without dispersion, has the same sign as r²SCAN+rVV10.", "zero_point_term_to_add_eV": {"r²SCAN+rVV10": 0.1}}, {"quantity": "desorption energy of what leaves", "definition": "The energy of the products apart less that of the path's end. It includes the surface's relaxation afterwards, and no barrier to it was searched for.", "eV": {"r²SCAN+rVV10": 0.34, "HSE06-D3(BJ)": 0.3, "rev-vdW-DF2": 0.31, "RPBE": -0.06, "ωB97M-V on a cluster": 0.32}, "agreement": "The slab's 3 methods with dispersion agree on the sign, and span 0.04 eV, or 12% of r²SCAN+rVV10's value. RPBE, without dispersion, has the opposite sign to r²SCAN+rVV10.", "zero_point_term_to_add_eV": {"r²SCAN+rVV10": -0.06}}], "notes": ["A separate search over sites and conformers found no product of this equation alone that lies more than 0.05 eV below this path's.", "No rate is given, since the barrier or the vibrations that were calculated don't support one."], "states": {"about": "All of these are r²SCAN+rVV10's, unless a key names another method. An atom's number is its place in the cell, and a bonded neighbour is any atom within about 1.3 times the sum of the covalent radii, which at a saddle can be a mere contact. Energies count from the surface before the step, with any arriving gas far away. An imaginary wavenumber is from DFT's curvature along a direction that the optimiser's model gave, so its size is roughly a lower limit. Stiff vibrations are the harmonic ones above 1300 cm⁻¹, of the atoms around the reacting bonds alone. A slab's gap and edges are those of the whole thin slab at its k-points, surface states and underside included, so they aren't the material's own. Those points omit Γ, so they can overstate even the slab's gap, and serve only to compare states. Where a molecule has no bound empty level, its LUMO is a state of its box. The dipole is the whole cell's, and is positive where its positive end is on top. Bader's charges are left out where their basins were doubtful, and on a slab with covalent bonds between like atoms, where their signs can mislead. Hirshfeld's are on another scale, and are usually several times smaller. ", "in_order": [{"state": "the surface before the step", "is": "a minimum", "lengths_Å": {"Si49–Si41": 2.34}, "stiff_vibrations_per_cm": [2158, 2171], "bonded_neighbours_Å": {"Si41": "Si50 2.33, Si49 2.34, Si37 2.34, Si34 2.38", "Si49": "F81 1.60, O80 1.63, Si41 2.34, Si52 2.40"}, "hirshfeld_charges_e": {"Si41": -0.02, "Si49": 0.32}, "gap_eV": {"r²SCAN+rVV10": 1.85, "HSE06-D3(BJ)": 2.28}, "band_edges_from_the_vacuum_eV": {"r²SCAN+rVV10": {"highest_filled": -5.55, "lowest_empty": -3.7}, "HSE06-D3(BJ)": {"highest_filled": -5.82, "lowest_empty": -3.54}}, "dipole_e_Å": -0.13}, {"state": "the first arriving gas", "is": "a molecule of HF", "lengths_Å": {"F82–H83": 0.92}, "stiff_vibrations_per_cm": [4055], "bonded_neighbours_Å": {"F82": "H83 0.92", "H83": "F82 0.92"}, "hirshfeld_charges_e": {"F82": -0.22, "H83": 0.22}, "homo_lumo_gap_eV": {"r²SCAN+rVV10": 9.72, "HSE06-D3(BJ)": 10.73}}, {"state": "the second arriving gas", "is": "a molecule of H₂O", "lengths_Å": {"O84–H85": 0.96}, "stiff_vibrations_per_cm": [1629, 3778, 3882], "bonded_neighbours_Å": {"O84": "H85 0.96, H86 0.96", "H85": "O84 0.96"}, "hirshfeld_charges_e": {"O84": -0.31, "H85": 0.15}, "homo_lumo_gap_eV": {"r²SCAN+rVV10": 7.19, "HSE06-D3(BJ)": 7.95}}, {"state": "the adsorbed complex", "is": "a minimum off the path, the lowest that was found with the gas whole, which may lie at another site", "energy_eV": -0.94, "lengths_Å": {"O84–H83": 1.6, "F82–H83": 0.96, "O84–H85": 0.96, "H86–F81": 1.94, "F82–Si51": 3.14}, "stiff_vibrations_per_cm": [1626, 2168, 2202, 3207, 3682, 3801], "bonded_neighbours_Å": {"Si51": "H74 1.49, Si46 2.36, Si43 2.36, Si56 2.39", "F81": "Si49 1.62", "F82": "H83 0.96", "H83": "F82 0.96", "O84": "H85 0.96, H86 0.97", "H85": "O84 0.96", "H86": "O84 0.97"}, "hirshfeld_charges_e": {"Si51": 0.07, "F81": -0.17, "F82": -0.2, "H83": 0.12, "O84": -0.21, "H85": 0.15, "H86": 0.14}, "gap_eV": {"r²SCAN+rVV10": 1.84, "HSE06-D3(BJ)": 2.27}, "dipole_e_Å": -0.09}, {"state": "the path's start", "is": "a minimum", "energy_eV": -0.06, "lengths_Å": {"Si49–F82": 1.72, "O84–H83": 1.06, "Si41–H85": 3.81, "F82–H83": 1.35, "O84–H85": 0.98, "Si49–Si41": 2.55}}, {"state": "the saddle", "is": "a saddle", "energy_eV": -0.01, "lengths_Å": {"Si49–F82": 1.68, "O84–H83": 1.03, "Si41–H85": 2.45, "F82–H83": 1.42, "O84–H85": 1.0, "Si49–Si41": 2.75}, "angles_deg": {"H83–F82–Si49": 117, "Si41–Si49–F82": 87, "F82–H83–O84": 166, "H85–O84–H83": 103, "O84–H85–Si41": 138, "Si49–Si41–H85": 81}, "stiff_vibrations_per_cm": [1575, 1628, 2128, 2152, 2611, 3127, 3209], "bonded_neighbours_Å": {"Si41": "Si37 2.33, Si50 2.34, Si34 2.43, Si49 2.75", "Si49": "F81 1.65, F82 1.68, O80 1.65, Si52 2.39, Si41 2.75", "F82": "Si49 1.68", "H83": "O84 1.03", "O84": "H85 1.00, H86 1.00, H83 1.03", "H85": "O84 1.00"}, "hirshfeld_charges_e": {"Si41": -0.09, "Si49": 0.35, "F82": -0.14, "H83": 0.15, "O84": -0.07, "H85": 0.15}, "gap_eV": {"r²SCAN+rVV10": 1.53, "HSE06-D3(BJ)": 1.95}, "dipole_e_Å": 0.1}, {"state": "the path's end", "is": "a minimum", "energy_eV": -1.88, "lengths_Å": {"Si49–F82": 1.6, "O84–H83": 0.97, "Si41–H85": 1.47, "F82–H83": 2.03, "O84–H85": 2.82, "Si49–Si41": 3.82}, "stiff_vibrations_per_cm": [1632, 2157, 2185, 2350, 3721, 3816], "bonded_neighbours_Å": {"Si41": "H85 1.47, Si50 2.33, Si37 2.34, Si34 2.34", "Si49": "F81 1.59, F82 1.60, O80 1.62, Si52 2.34", "F82": "Si49 1.60", "H83": "O84 0.97", "O84": "H86 0.96, H83 0.97", "H85": "Si41 1.47"}, "hirshfeld_charges_e": {"Si41": 0.04, "Si49": 0.46, "F82": -0.16, "H83": 0.12, "O84": -0.27, "H85": -0.08}, "gap_eV": {"r²SCAN+rVV10": 1.89, "HSE06-D3(BJ)": 2.32}, "dipole_e_Å": -0.09}, {"state": "the surface after the step", "is": "a minimum", "lengths_Å": {"Si49–F82": 1.59, "Si41–H85": 1.47, "Si49–Si41": 3.83}, "stiff_vibrations_per_cm": [2156, 2175, 2321], "bonded_neighbours_Å": {"Si41": "H85 1.47, Si50 2.34, Si34 2.34, Si37 2.34", "Si49": "F82 1.59, F81 1.59, O80 1.62, Si52 2.34", "F82": "Si49 1.59", "H85": "Si41 1.47"}, "hirshfeld_charges_e": {"Si41": 0.04, "Si49": 0.46, "F82": -0.18, "H85": -0.07}, "gap_eV": {"r²SCAN+rVV10": 1.89, "HSE06-D3(BJ)": 2.32}, "band_edges_from_the_vacuum_eV": {"r²SCAN+rVV10": {"highest_filled": -5.65, "lowest_empty": -3.76}, "HSE06-D3(BJ)": {"highest_filled": -5.91, "lowest_empty": -3.59}}, "dipole_e_Å": -0.19}, {"state": "the leaving gas", "is": "a molecule of H₂O", "lengths_Å": {"O84–H83": 0.96}, "stiff_vibrations_per_cm": [1636, 3787, 3890], "bonded_neighbours_Å": {"H83": "O84 0.96", "O84": "H86 0.96, H83 0.96"}, "hirshfeld_charges_e": {"H83": 0.15, "O84": -0.31}, "homo_lumo_gap_eV": {"r²SCAN+rVV10": 7.19, "HSE06-D3(BJ)": 7.96}}]}, "structures": {"about": "Positions in Å of the reacting groups and the atoms that hold them, with the vacuum along +z. The minima and saddles are r²SCAN+rVV10's. The slab is periodic in its plane, so two bonded atoms may be printed a cell apart.", "the path's start": "Si34 2.78 8.08 12.53; Si37 5.44 5.44 12.27; Si41 4.18 6.63 13.85; Si49 3.42 4.90 15.57; Si50 5.99 7.66 14.91; Si52 5.09 3.20 15.02; O80 1.92 4.96 14.86; F81 3.01 3.89 16.81; F82 3.47 6.18 16.73; H83 2.85 7.37 16.72; O84 2.31 8.28 16.86; H85 2.71 9.05 16.40; H86 1.37 8.21 16.53", "the saddle": "Si34 2.80 8.08 12.53; Si37 5.42 5.44 12.27; Si41 4.17 6.59 13.87; Si49 3.41 4.64 15.64; Si50 5.98 7.64 14.91; Si52 5.15 3.12 15.00; O80 1.96 4.89 14.91; F81 2.91 3.50 16.72; F82 3.55 5.79 16.85; H83 2.85 7.01 16.67; O84 2.49 7.92 16.33; H85 2.80 7.94 15.38; H86 1.50 7.97 16.32", "the path's end": "Si34 2.72 8.22 12.41; Si37 5.41 5.43 12.24; Si41 4.19 6.87 13.62; Si49 3.46 4.04 16.08; Si50 5.95 7.67 14.94; Si52 5.21 2.89 15.04; O80 2.21 4.45 15.13; F81 2.91 3.09 17.23; F82 3.90 5.37 16.85; H83 3.10 7.22 16.63; O84 2.74 8.07 16.34; H85 3.31 6.05 14.45; H86 1.83 8.07 16.67"}, "notes_on_the_results": {"doubts": ["The path's start lies 0.88 eV above the adsorbed complex. No path up to it was converged, so a higher saddle may lie there.", "At the path's start F82–H83 parted already. No saddle was located for that, and one may lie higher."]}, "run_times": ["relaxations with the learned potential PET-MAD and D3(BJ) (81 atoms): 66 s on 8 vCPUs (AMD EPYC).", "search for the step's paths with the learned potential PET-MAD and D3(BJ) (86 atoms): 3,671 s on 16 vCPUs (AMD EPYC).", "starts for a second search with the learned potential PET-MAD and D3(BJ) (86 atoms): 299 s on 8 vCPUs (AMD EPYC).", "searches for saddles and their ends with a learned potential, and not DFT (86 atoms): 137 s on one shared H100.", "single points on a second search's paths with the learned potential PET-MAD and D3(BJ) (86 atoms): 38 s on 4 vCPUs (Intel Xeon).", "search for the lowest product with the learned potential PET-MAD and D3(BJ), 2 runs (83 to 86 atoms): 160 to 240 s each on 16 vCPUs (AMD EPYC).", "first guesses at the step's saddles with the learned potential PET-MAD and D3(BJ) (83 atoms): 330 s on 16 vCPUs (AMD EPYC).", "relaxations with a learned potential, and not DFT (83 atoms): 33 s on one shared H100.", "checks of the proposed structures with the learned potential PET-MAD and D3(BJ) (83 atoms): 20 s on 8 vCPUs (AMD EPYC).", "search for adsorbed complexes with the learned potential PET-MAD and D3(BJ), 2 runs (86 atoms): 354 to 557 s each on 16 vCPUs (AMD EPYC).", "single points of a molecule or a capped cluster in HSE06-D3(BJ), ωB97M-V, r²SCAN+rVV10, in a triple-zeta basis, in PySCF, 5 runs (23 to 28 atoms): 189 to 312 s each on 16 vCPUs (AMD EPYC).", "single points of a molecule or a capped cluster in HSE06-D3(BJ), ωB97M-V, r²SCAN+rVV10, in a triple-zeta basis, in PySCF, 3 runs (2 to 3 atoms): 8 to 12 s each on 8 vCPUs (AMD EPYC)."]}